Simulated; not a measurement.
{"formula": "CsLiFe2Br8", "space_group": "C2/m", "property": "band gap", "method": {"name": "HSE06, without phonons or spin–orbit coupling", "program": "dft", "known_error": "In our tests on 44 magnetic insulators of 3d metals, HSE06 missed the measured gap, mostly an edge of absorption, by 0.7 eV on average, and was usually too wide."}, "notes": ["Whether the gap is direct is judged in the zone of the magnetic cell, which is twice as large as the crystal's primitive cell and folds its bands.", "Excitations within a partly filled d shell can absorb light far below this gap.", "The remaining notes are on the crystal's structure and ground state.", "r²SCAN+U+rVV10 can choose the wrong magnetic order, or give one to a crystal that really has none."], "structure": {"cell": {"a": 10.819, "b": 7.568, "c": 9.953, "beta": 102.07}, "sites": [["Cs", "2a", 0, 0, 0], ["Li", "2c", 0, 0, 0.5], ["Fe", "4i", 0.4027, 0, 0.7047], ["Br", "4i", 0.2469, 0, 0.5029], ["Br", "4i", 0.3259, 0, 0.9092], ["Br", "8j", 0.037, 0.2525, 0.7052]], "relaxed_in": "r²SCAN+U+rVV10 (U = 2.5 eV on Fe)", "starting_structure": "a calculated one from the Alexandria database"}, "values": {"band_gap_eV": 2.86, "gap_type": "indirect", "least_direct_gap_eV": 2.93, "sizes_of_the_largest_moments_within_atomic_spheres_μB": {"Fe": 3.93, "Br": 0.14}}, "ground_state": {"method": "r²SCAN+U+rVV10", "program": "dft", "energy_above_hull_meV_per_atom": 37, "band_gap_eV": 2.08, "magnetic_order": "antiferromagnetic"}, "run_times": {"this_property": ["HSE06 single point with band energies (24 atoms, 12 k-points, bands at 6 k-points, spin-polarised): 28 s on 32 vCPUs (AMD EPYC)."]}}